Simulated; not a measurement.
{"material": "amorphous LaAlO₃", "defect": "Pb in place of Al", "method": "These results are calculated by density functional theory, in the hybrid HSE06 unless a key names another functional. The film is modelled by 6 periodic cells, with no surface, which were chosen from 8 for a low energy and a wide gap. First the learned potential PET-MAD-S 1.6 quenched them from the melt at about 60 K/ps, with springs to keep hot anions from pairing. r²SCAN then aged each by keeping whichever of over 100 local disturbances lowered it, and r²SCAN+rVV10 relaxed it to zero stress. Plain r²SCAN then relaxed its atoms once more. Each site is a random Al atom of a cell. The film only relaxes about the defect, and isn't melted or annealed with it, so an impurity that was there during growth may be bonded otherwise. Our plane-wave PAW DFT code relaxed each charge at fixed volume and spin, first in r²SCAN (500 eV) from distorted starts and from the neighbouring charges' structures, and then in HSE06 (450 eV) from the best of those, at the k-point (¼, ¼, ¼), with Γ too for the band edges. Spin–orbit coupling and zero-point motion are left out. Charged cells have Kumagai and Oba's correction, and vertical levels that of Gake et al., both in our own code, with the film's dielectric constants from perturbation theory in r²SCAN, at Γ in one to three of its cells.", "known_error": "In our tests, mostly on vacancies, H and main-group guests in oxides and nitrides, a site's thermodynamic level in HSE06 moved by 0.05 eV in VASP at the same structures (root mean square), by 0.2 in a cell four times as large, and by 0.2 with 60% more starts, which moved a mean of six sites by 0.1. Most hardly moved, and a few by 1 eV or more. Those starts moved HSE06's vertical levels by 0.4 eV, and formation energies in both HSE06 and r²SCAN by 0.2, apart from two sites in Si₃N₄. Where we compared them, HSE06's gaps of such cells lay from about 1.5 eV under measured ones (SiO₂ and AlN) to about 1 over (Nb₂O₅), so whether a level near an edge is in a real film's gap isn't settled.", "check_against_measurements": "In HSE06, eleven vertical levels in amorphous oxides were 0.9 eV from measured absorption, photoemission and detrapping energies (root mean square), which misses our bar of 0.6, though an absorption also has the attraction that these leave out. The error in a change was 1.2 eV, against 2.1 for predicting none. HSE06's thermodynamic levels in two silicate glasses failed against redox potentials in melts: under 80% of pairs were in order, and changes were worse than predicting none. A melt compensates each charge and these cells don't, and the errors follow the defect's charge, by about 1 eV for each unit.", "definitions": "A level is the Fermi level at which two relaxed charges are equal in energy, whatever barrier lies between them. A vertical level keeps the atoms of its first charge, and has no attraction between electron and hole. Each method's edges are its own highest filled and lowest empty levels of the same cell with nothing added. They can be tail states, and they and the film's own traps can lie on the miscoordinated atoms that a fast quench leaves. U is the level at which a charge gains an electron less that at which it loses one. It is given only at sites where every carrier is on or beside the defect, and the spin on the Pb changes in both steps with no bond between anions made or broken, so its mean needn't be the difference of the mean levels. A carrier counts as spread if under about half of it lies in a sphere of 15 atoms' volume. So small a cell can't hold a shallow, hydrogen-like state. A state with no unpaired electron is spin-restricted. Each method has its own state of each charge, which is the lowest that it found, except that one with a spread carrier has to be 0.7 eV lower to count, and one with a carrier trapped elsewhere 0.5 eV. Charges that weren't tried can be lower, as the film itself can trap further carriers. A bond is any contact within 0.45 Å of the covalent radii's sum that no third atom bridges at over 80°. Formation energies have the Fermi level at the method's own valence edge, and exchange atoms with fcc Pb and fcc Al. They leave out what the glass itself gained, where undoing the defect shows a gain. If the Pb held all the change, its formal valence would be the charge plus 3. An atom's spin or share is that in its Voronoi cell.", "charges_tried": ["+1", "0", "−1"], "site": "3 of 6", "place_angstrom": [10.42, 1.6, 8.35], "bonds_of_the_Al_that_was_there_in_r2scan": "O at 1.72, O at 1.73, O at 1.79, O at 1.79 Å", "the_host_cells_atoms_by_number_of_bonds_in_r2scan": {"Al": {"4": 19, "5": 2}, "La": {"6": 5, "7": 14, "8": 1, "9": 1}, "O": {"3": 23, "4": 38, "5": 2}}, "structure_before_relaxing_made_from_the_r2scan_host": {"lattice_angstrom": [[11.332, 0.289, -0.009], [0.288, 11.696, -0.043], [-0.014, -0.048, 11.391]], "positions_angstrom": {"Al1": [4.22, 6.89, 7.41], "Al2": [6.36, 9.76, 7.39], "Al3": [9.14, 10.61, 2.64], "Al4": [6.61, 5.69, 11.42], "Al5": [6.02, 2.15, 4.17], "Al6": [5.39, 3.03, 1.18], "Al7": [9.27, 9.07, 5.25], "Al8": [6.73, 0.78, 8.24], "Al9": [10.69, 9.24, 0.41], "Al10": [2.46, 10.74, 2.76], "Al11": [7.41, 11.11, 5.25], "Al12": [1.83, 2.21, 9.28], "Al13": [9.64, 5.77, 4.71], "Al14": [2.27, 3.76, 0.57], "Al15": [2.52, 9.67, 0.08], "Al16": [8.37, 2.14, 6.21], "Al17": [7.69, 10.4, 10.29], "Al18": [0.33, 8.42, 3.4], "Al19": [1.83, 5.72, 2.81], "Al20": [4.08, 7.48, 1.73], "La21": [7.16, 7.53, 2.71], "La22": [0.74, 7.24, 6.71], "La23": [10.28, 5.28, 1.05], "La24": [4.07, 8.84, 4.82], "La25": [1.41, 10.44, 8.62], "La26": [11.18, 1.09, 0.65], "La27": [5.16, 8.24, 10.09], "La28": [1.58, 6.44, 10.12], "La29": [5.7, 11.02, 2.06], "La30": [7.32, 6.85, 6.57], "La31": [8.86, 7.44, 9.9], "La32": [4.57, 4.0, 8.62], "La33": [3.71, 0.55, 6.22], "La34": [1.33, 3.65, 6.16], "La35": [4.19, 0.34, 10.24], "La36": [10.05, 4.83, 7.87], "La37": [11.36, 0.13, 5.2], "La38": [4.44, 5.01, 4.81], "La39": [2.5, 2.06, 3.14], "La40": [8.19, 2.7, 10.36], "La41": [8.75, 2.63, 3.09], "O42": [0.9, 5.41, 8.15], "O43": [11.14, 5.66, 5.6], "O44": [5.4, 5.62, 7.05], "O45": [6.68, 6.4, 9.81], "O46": [0.99, 8.23, 8.74], "O47": [1.59, 5.32, 1.06], "O48": [2.4, 3.65, 10.2], "O49": [7.17, 2.9, 5.22], "O50": [5.68, 11.31, 8.11], "O51": [2.44, 10.52, 6.48], "O52": [1.12, 2.66, 1.25], "O53": [5.78, 10.42, 5.69], "O54": [2.11, 4.34, 3.9], "O55": [7.66, 9.73, 2.36], "O56": [4.38, 2.38, 4.61], "O57": [1.89, 9.23, 3.41], "O58": [7.91, 9.44, 6.34], "O59": [3.21, 10.84, 1.17], "O60": [9.77, 1.91, 5.15], "O61": [5.22, 8.37, 7.45], "O62": [3.37, 9.92, 9.95], "O63": [4.96, 8.77, 2.56], "O64": [3.75, 3.53, 1.46], "O65": [8.91, 7.47, 4.58], "O66": [0.89, 0.22, 2.89], "O67": [9.0, 2.55, 7.82], "O68": [10.5, 9.46, 2.22], "O69": [1.67, 1.52, 5.32], "O70": [3.71, 6.55, 9.04], "O71": [6.22, 3.98, 11.37], "O72": [3.38, 6.54, 3.02], "O73": [3.4, 4.09, 6.66], "O74": [10.83, 7.5, 11.33], "O75": [9.23, 0.47, 2.06], "O76": [9.17, 9.74, -0.37], "O77": [10.13, 1.41, 10.04], "O78": [1.7, 0.75, 10.23], "O79": [11.07, 11.86, 7.42], "O80": [11.04, 9.12, 5.07], "O81": [8.59, 5.1, 5.97], "O82": [5.89, 6.99, 4.61], "O83": [8.08, 6.33, 0.85], "O84": [9.42, 4.93, 10.08], "O85": [7.49, 0.6, 6.64], "O86": [9.46, 3.07, 0.93], "O87": [0.76, 9.86, 11.37], "O88": [0.43, 2.48, 8.23], "O89": [7.25, 9.23, 8.97], "O90": [6.58, 0.5, 3.95], "O91": [6.18, 2.37, 8.69], "O92": [3.1, 7.04, 6.08], "O93": [3.8, 11.29, 3.76], "O94": [7.56, 0.32, 9.71], "O95": [3.06, 8.03, 0.41], "O96": [5.42, 6.73, 0.87], "O97": [9.02, 10.65, 4.44], "O98": [5.25, 1.35, 0.69], "O99": [0.45, 6.73, 3.13], "O100": [9.46, 4.92, 3.2], "O101": [3.29, 1.79, 8.36], "O102": [9.52, 7.13, 7.76], "O103": [6.15, 10.3, -0.23], "O104": [6.32, 3.06, 2.68], "Pb105": [10.42, 1.6, 8.35]}}, "gap_in_hse06_ev": 5.32, "gap_in_r2scan_ev": 4.25, "levels": [{"charges": "+1/0", "above_valence_edge_in_hse06_ev": 2.28, "below_conduction_edge_in_hse06_ev": 3.05, "above_valence_edge_in_r2scan_ev": 1.45}, {"charges": "0/−1", "above_valence_edge_in_hse06_ev": 2.17, "below_conduction_edge_in_hse06_ev": 3.15, "above_valence_edge_in_r2scan_ev": 1.39}, {"charges": "+1/−1", "above_valence_edge_in_hse06_ev": 2.22, "below_conduction_edge_in_hse06_ev": 3.1, "above_valence_edge_in_r2scan_ev": 1.42}], "vertical_levels": [{"from_charge": "+1", "to_charge": "0", "above_valence_edge_in_hse06_ev": 3.83, "below_conduction_edge_in_hse06_ev": 1.49}, {"from_charge": "0", "to_charge": "+1", "above_valence_edge_in_hse06_ev": 0.81, "below_conduction_edge_in_hse06_ev": 4.51}, {"from_charge": "0", "to_charge": "−1", "above_valence_edge_in_hse06_ev": 3.52, "below_conduction_edge_in_hse06_ev": 1.8}, {"from_charge": "−1", "to_charge": "0", "above_valence_edge_in_hse06_ev": 0.79, "below_conduction_edge_in_hse06_ev": 4.54}], "u_by_charge_in_hse06_ev": {"0": -0.11}, "states_in_hse06": [{"charge": "+1", "unpaired_electrons": 0, "lowest_of_the_charges_tried_at_fermi_levels": "below 2.22 eV", "formation_energy_in_r2scan_ev": 5.32, "correction_included_in_hse06_ev": 0.31, "bonds_of_the_added_Pb": "O at 1.98, O at 2.00, O at 2.10, O at 2.27, O at 2.49 Å", "unpaired_electrons_tried_in_either_method": [0], "starts": {"HSE06": 1, "r²SCAN": 8}, "largest_force_ev_per_angstrom": 0.02, "relaxed_positions_of_atoms_that_moved_over_0.15_angstrom": {"Al5": [5.87, 2.27, 4.14], "Al11": [7.4, 11.35, 5.18], "Al12": [1.67, 2.06, 9.18], "Al14": [2.14, 3.66, 0.46], "Al16": [8.31, 3.01, 6.12], "Al17": [7.78, 10.49, 10.21], "La25": [1.67, 10.41, 8.42], "La28": [1.62, 6.59, 10.18], "La32": [4.35, 3.95, 8.59], "La34": [1.26, 3.53, 6.06], "La35": [4.28, 0.44, 10.18], "La36": [10.21, 4.79, 8.11], "La37": [11.0, 0.33, 4.83], "La40": [7.98, 2.88, 10.42], "La41": [8.55, 2.66, 3.03], "O48": [2.29, 3.47, 10.11], "O49": [6.83, 3.16, 5.25], "O51": [2.82, 10.32, 6.46], "O52": [0.97, 2.62, 1.21], "O53": [5.95, 10.43, 5.65], "O56": [4.23, 2.35, 4.58], "O58": [7.98, 9.12, 6.51], "O60": [9.62, 2.19, 5.21], "O64": [3.62, 3.31, 1.28], "O65": [8.89, 7.31, 4.67], "O67": [8.61, 2.79, 7.88], "O69": [1.5, 1.41, 5.22], "O71": [6.12, 4.14, 11.4], "O75": [9.45, 0.47, 2.49], "O76": [9.25, 9.89, -0.37], "O77": [10.01, 1.69, 10.19], "O78": [1.5, 0.62, 10.16], "O79": [11.0, 11.42, 7.15], "O81": [8.71, 4.8, 6.05], "O86": [9.23, 3.09, 0.98], "O88": [0.31, 2.35, 8.07], "O90": [6.6, 0.69, 3.86], "O91": [5.91, 2.21, 8.9], "O94": [7.86, 0.31, 9.38], "O96": [5.46, 6.9, 0.89], "O97": [8.9, 10.54, 4.51], "O98": [5.52, 1.42, 0.59], "O101": [3.12, 1.61, 8.26], "O102": [9.49, 6.96, 7.83], "O103": [6.23, 10.51, -0.32], "O104": [6.14, 3.21, 2.68], "Pb105": [9.92, 1.18, 8.27]}}, {"charge": "0", "unpaired_electrons": 1, "carriers": "on or beside the defect", "formation_energy_in_r2scan_ev": 6.77, "bonds_of_the_added_Pb": "O at 2.10, O at 2.20, O at 2.28, O at 2.40 Å", "atoms_with_most_spin": [{"atom": "O79", "spin": 0.37, "from_the_added_atom_angstrom": 2.2, "bonds": "Pb at 2.20, La at 2.34, La at 2.37 Å"}, {"atom": "Pb105", "spin": 0.25}, {"atom": "O77", "spin": 0.15, "from_the_added_atom_angstrom": 2.1, "bonds": "Pb at 2.10, La at 2.25, La at 2.32 Å"}, {"atom": "O67", "spin": 0.11, "from_the_added_atom_angstrom": 2.3, "bonds": "Al at 1.78, Pb at 2.28, La at 2.52, La at 2.53 Å"}], "unpaired_electrons_tried_in_either_method": [1], "starts": {"HSE06": 1, "r²SCAN": 13}, "largest_force_ev_per_angstrom": 0.01, "relaxed_positions_of_atoms_that_moved_over_0.15_angstrom": {"Al5": [5.88, 2.27, 4.14], "Al11": [7.39, 11.35, 5.2], "Al12": [1.68, 2.08, 9.18], "Al14": [2.16, 3.69, 0.45], "Al16": [8.28, 3.09, 6.14], "La25": [1.69, 10.44, 8.41], "La28": [1.62, 6.59, 10.17], "La32": [4.37, 3.96, 8.59], "La36": [10.2, 4.78, 8.1], "La37": [10.99, 0.36, 4.83], "La40": [8.04, 2.84, 10.38], "La41": [8.57, 2.68, 3.02], "O48": [2.33, 3.49, 10.11], "O49": [6.8, 3.19, 5.26], "O51": [2.9, 10.3, 6.47], "O53": [5.94, 10.41, 5.64], "O56": [4.24, 2.35, 4.54], "O58": [7.98, 9.13, 6.51], "O60": [9.58, 2.23, 5.23], "O64": [3.64, 3.4, 1.32], "O65": [8.87, 7.34, 4.65], "O67": [8.51, 2.93, 7.9], "O69": [1.51, 1.45, 5.21], "O75": [9.43, 0.48, 2.46], "O77": [10.02, 1.63, 10.16], "O78": [1.56, 0.65, 10.18], "O79": [11.2, 11.23, 6.97], "O81": [8.7, 4.86, 6.01], "O86": [9.27, 3.09, 0.97], "O88": [0.35, 2.43, 8.07], "O90": [6.6, 0.69, 3.88], "O91": [5.85, 2.21, 8.91], "O94": [7.7, 0.35, 9.53], "O97": [8.9, 10.56, 4.52], "O98": [5.4, 1.39, 0.65], "O101": [3.11, 1.6, 8.24], "O102": [9.51, 6.98, 7.82], "O103": [6.18, 10.45, -0.26], "O104": [6.18, 3.21, 2.67], "Pb105": [9.88, 1.12, 8.13]}}, {"charge": "−1", "unpaired_electrons": 0, "carriers": "on or beside the defect", "lowest_of_the_charges_tried_at_fermi_levels": "above 2.22 eV", "formation_energy_in_r2scan_ev": 8.16, "correction_included_in_hse06_ev": -0.09, "bonds_of_the_added_Pb": "O at 2.15, O at 2.33, O at 2.51 Å", "unpaired_electrons_tried_in_either_method": [0, 2], "starts": {"HSE06": 1, "r²SCAN": 18}, "largest_force_ev_per_angstrom": 0.019, "relaxed_positions_of_atoms_that_moved_over_0.15_angstrom": {"Al5": [5.92, 2.28, 4.12], "Al11": [7.41, 11.35, 5.2], "Al12": [1.72, 2.08, 9.19], "Al14": [2.2, 3.64, 0.48], "Al16": [8.3, 3.05, 6.18], "La25": [1.69, 10.45, 8.38], "La32": [4.41, 3.94, 8.61], "La36": [10.22, 4.75, 8.12], "La37": [11.05, 0.26, 4.99], "La40": [8.1, 2.83, 10.4], "O46": [1.18, 8.29, 8.8], "O48": [2.39, 3.48, 10.14], "O49": [6.82, 3.17, 5.27], "O51": [3.08, 10.32, 6.52], "O53": [5.97, 10.4, 5.63], "O56": [4.27, 2.36, 4.5], "O58": [7.99, 9.11, 6.51], "O60": [9.59, 2.21, 5.26], "O64": [3.67, 3.37, 1.38], "O65": [8.8, 7.29, 4.66], "O67": [8.52, 2.91, 7.94], "O75": [9.36, 0.45, 2.34], "O77": [10.02, 1.64, 10.22], "O79": [11.47, 10.74, 6.77], "O80": [10.93, 8.84, 4.91], "O81": [8.71, 4.83, 6.05], "O86": [9.3, 3.14, 1.02], "O90": [6.61, 0.68, 3.88], "O91": [5.87, 2.19, 8.93], "O94": [7.72, 0.32, 9.54], "O99": [0.44, 6.64, 2.92], "O101": [3.16, 1.6, 8.28], "O102": [9.54, 6.99, 7.83], "O104": [6.25, 3.19, 2.66], "Pb105": [9.9, 1.04, 8.16]}}]}